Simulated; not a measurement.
{"formula": "CaAl4O7", "space_group": "C2/c", "property": "point defect", "of": {"defect": "interstitial Al"}, "method": {"name": "r²SCAN supercell at one k-point, searched from several starting structures in PBEsol, corrected for its size, and set against HSE06's band edges", "program": "VASP 6.6.1, with our DFT code for the band edges and the permittivity, and pydefect 0.10.1 for the correction", "known_error": "This sort of defect wasn't checked systematically, but donors' levels deeper than 0.1 eV were 0.4 eV from measured ones on average, and anion vacancies' 0.6 eV; formation energies were 0.5 eV off for Schottky and Frenkel pairs, nearly all in halides, and a like calculation of neutral oxygen vacancies was 0.8 eV off."}, "notes": ["Charges from +3 to +1 were calculated, in a supercell of 96 atoms whose images lie 10.4 Å apart. There, at one mean-value k-point, away from Γ, VASP relaxed eight defect structures with PBEsol, and then, with r²SCAN, the best at each charge that the defect held. A relaxation stops, often at its first step in the second functional, once it is predicted to gain under 4 meV more in the first or 8 meV in the second, and that gain is counted. One that runs out of steps may have up to 50 meV left. The size correction (after Kumagai and Oba) uses a static permittivity of 6.2 to 13.5 by axis.", "The remaining notes are on the crystal's structure and ground state.", "The gap in r²SCAN is typically 20 to 30% too narrow, by our tests."], "caution": "Some of these results are doubtful; see the notes after them.", "values": {"host_band_gap_eV": 5.83, "stable_charges": [3, 1], "further_charges_may_be_stable": true, "transition_levels": [{"charges": "+3/+1", "above_valence_band_eV": 4.19, "below_conduction_band_eV": 1.64}], "formation_energy_with_fermi_level_at_valence_band_top_eV": {"+3": -8.73, "+2": -4.31, "+1": -0.36}, "formation_energy_with_fermi_level_in_mid_gap_eV": 0.01, "growth_for_these_energies": {"favours_the_defect": "most", "chemical_potentials_from_elements_at_0_K_eV": {"Al": 0.0}, "in_equilibrium_with": ["elemental Al"]}, "opposite_growth": {"chemical_potentials_from_elements_at_0_K_eV": {"Al": -6.62}, "in_equilibrium_with": ["O₂ gas at 1000 K and 1 bar", "solid CaAl₂O₄ from the Materials Project"], "adds_to_formation_energy_eV": 6.62}, "capture_of_a_carrier": {"charge_before": 1, "captures": "hole", "zero_phonon_line_eV": 3.95, "relaxation_energy_eV": 1.91, "mean_phonon_energy_meV": 52, "huang_rhys_factor": 36.4, "classical_barrier_to_nonradiative_capture_eV": 0.55, "emission_peak_if_radiative_eV": 2.05, "emission_width_at_300_K_eV": 0.85}}, "structure": {"cell": {"a": 12.855, "b": 8.876, "c": 5.449, "beta": 106.51}, "sites": [["Ca", "4e", 0, 0.1937, 0.25], ["Al", "8f", 0.1204, 0.4405, 0.7442], ["Al", "8f", 0.1632, 0.0861, 0.8038], ["O", "4e", 0, 0.4681, 0.25], ["O", "8f", 0.1152, 0.0532, 0.0689], ["O", "8f", 0.1185, 0.2549, 0.6489], ["O", "8f", 0.1929, 0.4436, 0.0808]], "relaxed_in": "r²SCAN", "starting_structure": "a measured one from the Crystallography Open Database"}, "ground_state": {"method": "r²SCAN", "program": "our DFT code", "energy_above_hull_meV_per_atom": 3, "magnetic_order": "none"}, "notes_on_the_results": {"notes": ["Aligned by the mean electrostatic potential, HSE06's valence-band top lies 0.83 eV below r²SCAN's, and its conduction-band bottom 0.22 eV above r²SCAN's, whose gap is 4.78 eV with the supercell's settings. Unless it is said below, a deep level stays put while those edges move, so its depth changes by that edge's shift.", "The level (+3/+1) takes more than one electron at once (negative U), and there the charge +2 lies 0.23 eV higher.", "At a charge of +3, it has 4 O at 1.81 Å. At a charge of +1, it has 2 O at 1.87 to 1.99 Å, and one O atom has moved 0.8 Å away from it.", "These energies put the crystal 3 meV per atom above its competing phases of other formulas, which is within the functional's error, so it is taken as level with them, which narrows the chemical potentials' range or fixes them.", "At a charge of +1 the defect can capture a hole from the valence-band top, which frees 3.95 eV. The atoms then move, by 6.9 amu^½ Å in mass-weighted distance, and give 1.91 eV to phonons, so the emission peaks at 2.05 eV. Of that relaxation, 0.49 eV is the correction for the cell's size, mostly for the ions' polarisation beyond it. The motion and its forces are only those within the cell. By the forces that set off that motion, the phonons' mean energy is 52 meV, and so the Huang–Rhys factor is 36. That makes the band 0.74 eV wide at half its height in the cold, and 0.85 eV at 300 K. The two states' parabolas cross 0.55 eV up, which is the classical barrier to capture without light. Any error in HSE06's gap passes into these energies. This capture is at the level (+2/+1), 3.95 eV above the valence-band top and 1.87 eV below the conduction-band bottom. That isn't among the levels above, since the state at a charge of +2 misses being stable by 0.23 eV where it comes nearest. In that state, with one unpaired electron and 38% of the atoms' spin on one Al, it has 4 O at 1.92 to 2.04 Å. Stiff modes rule the phonons' mean energy, so the Huang–Rhys factor is a lower bound. The hole is taken from its band's edge, though by this method it first traps itself in this crystal, by 0.94 eV, which would lower the zero-phonon line by as much. In our tests in GaN, this method's emission peaks were 0.15 to 0.9 eV too low.", "No run was made at a negative charge, since the search stops where PBEsol shows no level of the defect's own for more electrons, so such a state isn't ruled out. No search was made for a distortion that traps its electron on the host's atoms, and one so light is taken to stay free.", "No charge more negative than +1 was calculated. The defect may rearrange again to take more carriers, so which of those are stable isn't known.", "These numbers aren't settled, and are only for information. With the Fermi level at the valence-band top, the formation energy came out at 5.37 eV at a charge of 0. Counted from the valence-band top, the runs put the level (+1/0) at 5.74 eV.", "O₂ is taken as no richer than at 1000 K and 1 bar, and all else is at 0 K. With the Fermi level less than 2.91 eV above the valence-band top its energy is below zero, so it would form until it had pushed the Fermi level back.", "The size correction reaches 2.1 eV, so the energy at a charge of +3 is less sure. Each charge's spin was chosen in PBEsol, at a k-point that splits degenerate levels, so a higher one may be the true one. Only its likeliest places were calculated, so a lower one may have been missed. Only the nearest neighbours are listed, so longer bonds may be left out. HSE06 often makes so wide a gap too narrow, by a few tenths of an eV or, in the widest, by over 2 eV, so levels may lie further from one edge or both than is given, and one just inside the true gap may be missed. The edges' error also passes into the formation energies of charged states, and of those with a shallow or localised carrier."]}, "run_times": {"this_property": ["Our DFT code, r²SCAN single point (24 atoms, 36 k-points): 13 s on 4 vCPUs (AMD EPYC).", "Our DFT code, HSE06 single point (24 atoms, 30 k-points): 58 s on 16 vCPUs (AMD EPYC).", "Our DFT code, r²SCAN single point with band energies (24 atoms, 60 k-points, bands at 4 k-points): 16 s on 4 vCPUs (AMD EPYC).", "Our DFT code, r²SCAN DFPT Γ-point phonons, permittivity and Born charges with their ground state (24 atoms, 36 k-points, further k-points of its own for the field's response): 36 s on 16 vCPUs (AMD EPYC).", "pydefect, finite-size charge corrections, 13 runs: 2 to 3 s each on 4 vCPUs (AMD EPYC), summing to 32 s.", "Its runs, timed or not, include those on the perfect crystal, and any on an element, but not those behind its hull of competing phases."]}}